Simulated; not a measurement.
{"film": "amorphous InGaZnO₄ (cooled at 3 K/ps)", "defect": "one added H", "method": "Plane-wave PAW DFT in VASP 6.6.1, with the potentials In_d, Ga_d_GW, Zn, O and H, at 450 eV, in a periodic amorphous cell of about 72 metal atoms, made self-consistent at the one k-point (¼, ¼, ¼). Each run begins with a rough one in PBEsol, which in a charged cell gives a BRMIX warning, as it starts from neutral atoms. Every run is a single point at a structure that r²SCAN relaxed in our DFT code, in a cell that a learned potential had quenched. A defect's structure is a minimum from a search about one site. It needn't be the lowest there, nor its charge the stable one. The cell has one defect for about 100 O, and a uniform background cancels any charge. Its O are matched to the perfect film's by the least movement, which also names any vacant site, and a distance from the defect is from the nearest of that site and its H. r²SCAN and LAK are meta-GGAs, and HSE06 is a screened hybrid. A shift is a core electron's binding energy, as XPS sees it, less its element's mean in the perfect cell. An initial-state shift has no hole, and is that of the depth of r²SCAN's 1s level, for the metals too. A shift with the hole comes from the cost in total energy of taking an electron from one atom's O 1s, In 3d, Ga 2p or Zn 2p shell and out of the cell, while the valence electrons relax, without spin, and the atoms and the other core electrons are held. That cost less the 1s level's depth is set against its mean over eight O, or two atoms of that metal, drawn at random from the perfect cell, and the difference is added to the initial-state shift. A defect's cell is aligned with the perfect one on the levels of the half of the atoms that lie furthest from the defect. The atoms described are any hydroxyl's O, the nearest metal to any H on metal and, where electrons are trapped, the nearby metal or pair of metals whose spheres gain most s electrons in r²SCAN. Beside an H, those must also match the metals that hold the electrons in our DFT code. If that leaves no O or no metal, the most changed one is added, which is that within 4 Å whose 1s level the defect moves most, up or down. In, Ga and Zn count as bonded to O within 2.65, 2.35 and 2.5 Å, and to H within 2.45, 2.2 and 2.25, and H to O within 1.3.", "film's_making": "The film is modelled by 8 cubic, periodic and stoichiometric cells of 168 atoms, with no surface and no hydrogen of their own. A learned potential cooled each from a melt, at 3 K/ps from 1,900 to 700 K, at no pressure. r²SCAN relaxed the cells to zero pressure, though a cube keeps a shear stress of about 1 GPa, and aged them: it put a vacancy (neutral, and +2) or a proton at each O, or a hydride beside each metal atom, relaxed, undid that and relaxed again, and kept any form that was over 0.04 eV lower with no O–O or metal–metal bond. A wider search can still find lower ones. A sputtered or ALD film isn't made so, and its structure may differ.", "known_errors": "An initial-state shift can have the wrong sign beside a defect: in our first 450 or so defects, r²SCAN's hole added 0.4 to 1.0 eV at a hydroxyl, and took 0.3 to 1.0 eV from a metal with trapped electrons, 0.2 ± 0.1 from a hydride's metal and 0.1 ± 0.2 from an O beside a vacancy. Beside a charged defect that was alone, with no free carriers, the shifts would be roughly 0.2 eV higher for each positive charge and lower for each negative one, which can be 100% of them, and that isn't added. The few drawn atoms leave the zero of the shifts with a hole unsure by about 0.04 eV, or 8% of a shift of 0.5 eV. In five defects' cells, a cutoff of 600 eV or four k-points moved r²SCAN's shifts by at most 0.01 eV, or 2% of their mean size. Between gases, such shifts were within about 5% of those of PySCF with all electrons, though each metal had only two or three gases. No larger cell was tried, and no second code has repeated a film.", "lab_check": "Against hydroxyls' measured O 1s shifts in eight crystalline hydroxides and oxyhydroxides, r²SCAN's were 14% (0.16 eV) off on average, mostly too small, which passes our bar of 25%. LAK's and HSE06's were 12% off. In amorphous InGaZnO₄, ZnGa₂O₄ and ZnAl₂O₄, seven separations of O 1s from a metal's line, less the same in that metal's own oxide, were 92% (0.23 eV) off in r²SCAN, which misses that bar, though the sources themselves scatter by 0.1 to 0.3 eV. The shifts of metal–metal bonds in GaSe and InSe had the right sign and were 33% too small, but are too few for a test. No shift at a vacancy or a hydride was checked.", "series": "XPS shifts: added H atoms in amorphous InGaZnO₄ (cooled at 3 K/ps)", "cell": {"name": "cell 7, site 114", "atoms_with_no_defect": "In24 Ga24 Zn24 O96", "side_Å": 12.9, "film's_density_g/cm³": 5.88}, "charge": "−1", "hydrogen_is": "a hydroxyl", "atoms_within_4_Å_of_the_defect_or_described_below,_by_their_numbers_in_this_cell,_xyz_in_Å": "H 168: 0.00 0.00 0.00; O 138: -0.80 0.43 0.31; O 117: 0.73 0.03 -2.17; O 164: 2.27 -0.98 0.26; Zn 55: -1.95 0.99 -1.21; O 154: 1.39 2.09 0.17; Ga 27: 1.84 -1.28 -1.52; Ga 45: 1.13 1.83 -1.72; Zn 51: -0.21 -0.69 2.73; In 16: -0.49 2.51 1.28; In 4: 2.33 0.74 1.59; O 114: 0.52 1.14 2.67; O 125: -1.31 -1.98 1.85; Ga 31: -2.67 -1.03 1.08; O 106: -3.00 -0.68 -0.71; O 104: -2.26 2.58 -0.06; O 136: 1.74 -1.19 2.82; O 116: -2.85 0.47 2.19; Zn 59: -0.62 -0.40 -3.57; O 91: -2.14 0.71 -3.09; Ga 35: 2.34 -2.61 1.79; O 84: 1.22 -3.65 0.85; O 135: 1.53 -2.89 -2.20; Zn 69: -2.73 -2.17 -1.93; Zn 67: 0.20 3.99 -2.11", "about_this_form": ["A wider search in r²SCAN has since found a lower form at this site and charge.", "Its H is bonded as at charge +1, and metals nearby trap the two further electrons. Except in Ga-rich films with no In, such forms nearly always lie over their site's form at +1 in HSE06, even with the Fermi level at the conduction edge."], "atoms": [{"line": "O 1s of atom 138", "is": "a hydroxyl's O", "neighbours_(and_how_many_O_each_metal_has)": "Zn at 1.99 Å (4 O), In at 2.32 Å (6 O); H at 0.962 Å", "from_the_defect_Å": 0.96, "in_the_perfect_film": "Ga at 1.83 Å (4 O), Zn at 1.88 Å (4 O), Zn at 2.02 Å (4 O)", "moved_from_there_Å": 3.35, "initial-state_shift_in_r²SCAN_eV": -0.32, "of_which_the_change_from_the_perfect_film_eV": 0.15, "shift_with_the_hole_eV": {"r²SCAN": 0.26, "LAK": 0.38, "HSE06": 0.21}}, {"line": "Ga 2p of atom 45", "is": "a metal with a share of the trapped electrons", "neighbours": "O at 1.90, 1.91 and 1.93 Å; nearest metal Zn at 2.38 Å", "from_the_defect_Å": 2.76, "in_the_perfect_film": "O at 1.83, 1.84, 1.85 and 1.86 Å; nearest metal Zn at 2.90 Å", "moved_from_there_Å": 0.37, "s_electrons_gained_in_r²SCAN": 0.11, "initial-state_shift_in_r²SCAN_eV": -0.15, "of_which_the_change_from_the_perfect_film_eV": 0.18, "shift_with_the_hole_eV": {"r²SCAN": -0.69, "LAK": -0.71, "HSE06": -0.77}}, {"line": "Zn 2p of atom 67", "is": "a metal with a share of the trapped electrons", "neighbours": "O at 2.08, 2.09 and 2.12 Å; nearest metal Ga at 2.38 Å", "from_the_defect_Å": 4.52, "in_the_perfect_film": "O at 1.88, 1.97, 2.03 and 2.09 Å; nearest metal Zn at 2.84 Å", "moved_from_there_Å": 0.21, "s_electrons_gained_in_r²SCAN": 0.08, "initial-state_shift_in_r²SCAN_eV": 0.75, "of_which_the_change_from_the_perfect_film_eV": 0.69, "shift_with_the_hole_eV": {"r²SCAN": 0.1, "LAK": 0.06, "HSE06": 0.01}}], "other_atoms_within_4_Å": {"columns": "the atom (and its neighbours), its distance from the defect in Å, its initial-state shift in r²SCAN, and the change in that from the perfect film, in eV", "rows": ["O 117 (Ga2Zn) 2.29 0.17 0.04", "O 164 (InGa3) 2.48 -0.19 0.06", "Zn 55 (4 O) 2.50 -0.01 -0.29", "O 154 (In2GaZn, was In2Ga) 2.52 -0.53 -0.07", "Ga 27 (4 O) 2.71 -0.14 0.09", "Zn 51 (4 O) 2.82 0.10 0.08", "In 16 (6 O, was 5 O) 2.86 -0.13 -0.11", "In 4 (7 O) 2.92 -0.27 0.00", "O 114 (In3Zn) 2.95 -0.50 -0.11", "O 125 (GaZn2) 3.01 -0.36 -0.06", "Ga 31 (4 O) 3.06 -0.46 -0.02", "O 106 (GaZn3) 3.16 -0.12 -0.14", "O 104 (In3Zn) 3.43 -0.01 -0.29", "O 136 (InGa2Zn) 3.53 0.04 -0.01", "O 116 (InGaZn) 3.62 -0.34 -0.19", "Zn 59 (4 O) 3.65 -0.23 0.08", "O 91 (GaZn2) 3.83 -0.28 0.16", "Ga 35 (5 O) 3.94 -0.25 0.13", "O 84 (GaZn2) 3.94 -0.63 0.10", "O 135 (InGa) 3.94 -0.70 -0.10", "Zn 69 (4 O) 3.99 -0.07 -0.03"]}, "initial-state_shifts_in_r²SCAN_of_the_cell's_95_O_other_than_a_hydroxyl's": {"mean_change_from_the_perfect_film_of_the_12_within_4_Å_eV": -0.05, "greatest_eV": {"here": 0.81, "at_the_same_sites_in_the_perfect_film": 0.86}, "number_over_+0.8_eV": {"here": 3, "at_the_same_sites_in_the_perfect_film": 2}}, "rough_addition_to_the_shifts_beside_the_defect_if_it_were_alone,_with_no_background_or_free_carriers,_as_a_point_charge_in_the_film's_calculated_static_permittivity_eV": -0.21, "mean_seconds_for_one_hole_on_16_vCPUs,_with_the_last_two_starting_from_r²SCAN's_orbitals": {"the start in PBEsol": 215, "r²SCAN": 370, "LAK": 449, "HSE06": 2558}, "run_times": ["r²SCAN ground state, with core levels and field gradients, in VASP, 2 runs (168 to 169 atoms): 699 to 1,044 s each on 16 vCPUs (Intel Xeon).", "single points with a core hole in r²SCAN, then LAK, then HSE06, in VASP, 3 runs (169 atoms): 2,765 to 4,239 s each on 16 vCPUs (AMD EPYC, Intel Xeon).", "LAK ground state, with core levels and field gradients, in VASP (169 atoms): 637 s on 16 vCPUs (Intel Xeon).", "HSE06 ground state, with core levels and field gradients, in VASP (169 atoms): 3,486 s on 16 vCPUs (AMD EPYC)."]}